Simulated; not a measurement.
{"formula": "Ni2RuZn", "space_group": "P4/mmm", "property": "electric field gradients and quadrupole couplings", "method": {"name": "r²SCAN", "program": "our DFT code", "known_error": "In our tests on 74 crystals, none a known magnet or with a U, 83 quadrupole couplings lay typically 10% from the measured ones, but small ones can be far off, and in four salts with nearly degenerate d orbitals Fe's Mössbauer splittings were mostly 1.6 to 3 times too large."}, "notes": ["The gradients are for atoms at rest. Vzz is the tensor's principal value of largest size. A coupling is the size of eQVzz/h, for the isotope's tabulated quadrupole moment Q (Stone, IAEA, INDC(NDS)-0833, 2021).", "The gradient at Ni is less sure than the known error says. In our repeats of gradients over 0.3 × 10²¹ V/m² that passed our other checks, our DFT code's and VASP's sizes differed by over a quarter at 17 of 48 sites of Ni and 12 of 44 of Ir, against 4% of all others.", "The gradients are those of the magnetic state, whose order, uneven filling of the orbitals or slight distortion can give a site a gradient or an asymmetry that the structure's symmetry forbids. Where it makes a site's atoms differ, the largest is given. An NQR line leaves out the hyperfine field of that order, which would split it."], "caution": "Some of these results are doubtful; see the notes after them.", "structure": {"cell": {"a": 2.586, "c": 7.098}, "sites": [["Ni", "2g", 0, 0, 0.2523], ["Ru", "1c", 0.5, 0.5, 0], ["Zn", "1d", 0.5, 0.5, 0.5]], "relaxed_in": "r²SCAN", "starting_structure": "a calculated one from the Alexandria database"}, "values": {"sites": {"Ni": {"Vzz_1e21_V_per_m2": -0.85, "asymmetry": 0.0, "isotope": "61Ni", "quadrupole_coupling_size_MHz": 3.32, "highest_NQR_line_MHz": 1.66}, "Ru": {"Vzz_1e21_V_per_m2": -0.68, "asymmetry": 0.0, "isotope": "101Ru", "quadrupole_coupling_size_MHz": 7.59, "highest_NQR_line_MHz": 2.28}, "Zn": {"Vzz_1e21_V_per_m2": -2.15, "asymmetry": 0.0, "Vzz_axis": "along c", "isotope": "67Zn", "quadrupole_coupling_size_MHz": 6.34, "highest_NQR_line_MHz": 1.9}}}, "ground_state": {"method": "r²SCAN", "program": "our DFT code", "energy_above_hull_meV_per_atom": 92, "magnetic_order": "antiferromagnetic", "kind_of_order_is_decided_in_this_method": false}, "notes_on_the_results": {"notes": ["At Ni and Ru, a coarser mesh of k-points may change the gradient by up to a quarter, or by 0.04 × 10²¹ V/m² where it is small.", "The remaining notes are on the crystal's structure and ground state.", "The magnetic order is undecided, since the lowest states are too close to rank with confidence. DFT often gives a metal weak moments that the real one lacks, so this one's may not be real.", "The ground state leaves out spin–orbit coupling, which is strong on Ru, and can change or remove the moments, and with them the order and any gap."]}, "run_times": {"this_property": ["Our DFT code, r²SCAN single point with electric field gradients, 2 runs (8 atoms, spin-polarised): 42 s (1,944 k-points) and 49 s (3,872 k-points) on 16 vCPUs (Intel Xeon)."]}}